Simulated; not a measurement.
{"formula": "CdGa4As4S", "space_group": "R3m", "property": "point defect", "of": {"defect": "F on S's site"}, "method": {"name": "HSE06 supercell at one k-point, with the atoms held where r²SCAN left them after a search in PBEsol, and corrected for its size", "program": "VASP 6.6.1, with our DFT code for the band gap and the permittivities, and pydefect 0.10.1 for the correction", "known_error": "Twenty donors' levels were 0.13 eV from measured ones on average, but the eight deeper than 0.1 eV were 0.3 off and the worst 1.2."}, "notes": ["Charges from +1 to −1 were calculated, in a supercell of 70 atoms whose images lie 10.6 Å apart. There, at one mean-value k-point, away from Γ, VASP relaxed nine defect structures with PBEsol, and then, with r²SCAN, the best at each charge that the defect held. A relaxation stops, often at its first step in the second functional, once it is predicted to gain under 4 meV more in the first or 8 meV in the second, and that gain is counted. One that runs out of steps may have up to 50 meV left. The size correction (after Kumagai and Oba) uses a static permittivity of 12.7 to 13.0 by axis.", "Only the nearest neighbours are listed, so longer bonds may be left out."], "structure": {"cell": {"a": 4.02, "c": 49.762}, "sites": [["Cd", "3a", 0, 0, 0], ["Ga", "3a", 0, 0, 0.1997], ["Ga", "3a", 0, 0, 0.4016], ["Ga", "3a", 0, 0, 0.5984], ["Ga", "3a", 0, 0, 0.8006], ["As", "3a", 0, 0, 0.0521], ["As", "3a", 0, 0, 0.2492], ["As", "3a", 0, 0, 0.4512], ["As", "3a", 0, 0, 0.8502], ["S", "3a", 0, 0, 0.6447]], "relaxed_in": "r²SCAN", "starting_structure": "a calculated one from the Materials Project"}, "values": {"host_band_gap_eV": 1.24, "stable_charges": [1, -1], "transition_levels": [{"charges": "+1/-1", "above_valence_band_eV": 1.12, "below_conduction_band_eV": 0.12}]}, "ground_state": {"method": "r²SCAN", "program": "our DFT code", "energy_above_hull_meV_per_atom": 7, "magnetic_order": "none"}, "notes_on_the_results": {"notes": ["VASP then ran HSE06 on three of the defect's structures and on the perfect cell, with the atoms held. Those are the states that were stable in r²SCAN or might become so, and the hybrid hasn't tested any other charge. The valence-band top is the perfect cell's highest level, moved by r²SCAN's step from its k-point to the true top, and the gap of 1.2 eV is HSE06's by our DFT code.", "As the Fermi level rises through the gap, the defect's charge goes from +1 to −1. (+1/−1) lies 1.12 eV above the valence-band top and 0.12 eV below the conduction-band bottom. It takes more than one electron at once (negative U), and there the charge 0 lies 0.12 eV higher by a hydrogen-like estimate.", "Counting from the valence-band top, the study from r²SCAN's energies, in the same gap, has (+1/−1) at 0.92 eV.", "At a charge of +1, it has 1 Ga at 1.96 Å and 1 Cd at 2.75 Å, where S had 1 Ga at 2.30 Å and 3 Cd at 2.56 Å (of which 2 Cd are now 2.77 Å away), and lies 0.3 Å off the site. At a charge of −1, it has 1 Ga at 1.87 Å and 3 Cd at 2.57 to 2.62 Å, where S had 1 Ga at 2.30 Å and 3 Cd at 2.56 Å, and lies 0.8 Å off the site.", "The remaining notes are on the crystal's structure and ground state.", "At its size, the gap in r²SCAN is typically 20 to 40% too narrow, by our tests, and can be under half the real one."]}, "run_times": {"this_property": ["Our DFT code, r²SCAN single point (10 atoms, 49 k-points): 11 s on 4 vCPUs (AMD EPYC).", "Our DFT code, HSE06 single point (10 atoms, 100 k-points): 47 min on 16 vCPUs (AMD EPYC).", "Our DFT code, r²SCAN single point with band energies (10 atoms, 100 k-points, bands at 4 k-points): 13 s on 4 vCPUs (AMD EPYC).", "Our DFT code, r²SCAN DFPT Γ-point phonons, permittivity and Born charges with their ground state (10 atoms, 121 k-points, 484-point k-mesh for the density and further k-points of its own for the field's response): 3.7 min on 16 vCPUs (AMD EPYC).", "pydefect, finite-size charge corrections, 10 runs: 2 to 3 s each on 4 vCPUs, summing to 21 s.", "Its runs, timed or not, include those on the perfect crystal, and the semilocal search for the defect's structures."]}}